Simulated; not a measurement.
{"formula": "Cd4Be3Si3O12Se", "space_group": "P-43n", "property": "refractive index and optical absorption", "method": {"name": "r²SCAN by independent particles, moved to HSE06's gap, without excitons, local fields, phonons or spin–orbit coupling", "program": "dft", "known_error": "In our tests on 54 crystals with direct gaps over 1.2 eV, it missed the refractive index measured below the gap by 3% on average, while Abbe numbers were about a quarter too high, and absorption near the edge was often only half the measured."}, "notes": ["The remaining notes are on the crystal's structure and ground state.", "The gap in r²SCAN is typically 20 to 30% too narrow, by our tests."], "values": {"refractive_index_at_long_wavelengths": 1.78, "electronic_permittivity": 3.16, "refractive_index_at_589_nm": 1.81, "abbe_number": 34, "onset_of_direct_absorption_at_1_per_μm_eV": 4.47, "onset_above_band_gap_eV": 0.06, "onset_of_direct_absorption_at_10_per_μm_eV": 4.98, "direct_absorption_at_589_nm_per_μm": 0, "efficiency_of_an_ideal_solar_cell_0.5_μm_thick_by_direct_absorption_percent": 0.0}, "structure": {"cell": {"a": 8.516}, "sites": [["Cd", "8e", 0.1767, 0.1767, 0.1767], ["Be", "6c", 0.25, 0.5, 0], ["Si", "6d", 0.25, 0, 0.5], ["O", "24i", 0.0679, 0.3552, 0.645], ["Se", "2a", 0, 0, 0]], "relaxed_in": "r²SCAN", "starting_structure": "a calculated one from the Materials Project"}, "ground_state": {"method": "r²SCAN", "program": "dft", "energy_above_hull_meV_per_atom": 0, "magnetic_order": "none"}, "notes_on_the_results": {"notes": ["Every transition is moved up by 0.94 eV, which makes the least direct gap 4.44 eV, as in HSE06. The band gap in HSE06 is 4.41 eV, and without phonons nothing is absorbed between the two.", "The transition across r²SCAN's least direct gap, at Γ, is allowed: its Kane energy 2|p|²/m is 2.30 eV, as a mean over polarisations. That is summed over the 3 transitions within about 0.03 eV of the lowest.", "Up to 11 eV, the mean ε₂, smoothed by 0.1 eV, has peaks of 2.5 at 5.8 eV, 3.6 at 7.2 eV and 3.5 at 8.5 eV.", "The onsets share the error of HSE06's gap. In our tests on crystals other than halides to which it gave 4 to 6 eV, HSE06 missed 14 measured band gaps by 0.4 eV on average, nearly always too narrow, and 28 edges of absorption by as much, either way."]}, "run_times": {"this_property": ["HSE06 single point with band energies (46 atoms, 3×3×3 k-mesh, bands at 3 k-points): 52 s on 32 vCPUs (AMD EPYC).", "r²SCAN single point with independent-particle optics (46 atoms, 32 k-points, 320 bands, k·p interpolation between the k-points): 2.0 min on 4 vCPUs (AMD EPYC).", "r²SCAN single point with independent-particle optics (46 atoms, 32 k-points, 1 k-point for the optics, 71 empty bands): 51 s on 4 vCPUs (AMD EPYC).", "Together these used 39 vCPU-minutes."]}}